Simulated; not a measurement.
{"series": "CoCp(CO)* → Co(Cp)* + CO* (Cp is cyclopentadienyl, C5H5), on the clean faces of conductors", "what_changes": "the face", "about": "These values are gathered from the members' own records, and the series may have further members that aren't given here. A pair of members is compared in the methods that have both. The methods disagree on it if two put it in opposite orders, each by more than any stated margin, and it's otherwise too close to tell if one is within that margin. Signs are counted likewise. A percentage is null where the mean size is within the margin. Agreement between methods doesn't show that they're right.", "quantities": [{"quantity": "the reaction's energy, in eV", "methods_and_checks": ["Plane-wave PAW DFT. rev-vdW-DF2 made the structures and vibrations, from starts that learned potentials proposed, and r²SCAN+rVV10, optB88-vdW and RPBE are single points on those structures. optB88-vdW is close kin to rev-vdW-DF2, so their agreement shows little, and RPBE has no dispersion, so it binds large fragments too weakly. A star marks what is adsorbed. Each fragment is alone in its cell on a clean face, where a film that grows is crowded and rough. Energies are electronic, with no zero-point energy unless they say so. Against 9 binding energies of H, O and small molecules on Ru, Rh and Ir, derived from measurements, the mean absolute error was 0.33 eV (29% of the mean size) in rev-vdW-DF2, 0.49 (43%) in r²SCAN+rVV10, 0.33 (29%) in optB88-vdW and 0.29 (25%) in RPBE. In rev-vdW-DF2, all of them were too strong. RPBE's error is mostly that of NH₃ and two alkanes, which it binds too weakly or not at all. In rev-vdW-DF2, 7 differences between them of over 0.2 eV (0.61 on average) were 25% off, and 100% had the right sign. So rev-vdW-DF2 missed our pass mark (0.2 eV and 25%, with differences under 50% off and 85% right in sign). Trends between faces are barely tested. No measured case had a halogen, a precursor or a large ligand, or was on Mo or a compound. In all 26 whole reactions that were checked against tabulated enthalpies (of metal halides, carbonyls and RuO₄), all four methods put the way from the gaseous precursor to the film too far uphill, by a mean 1.6 to 1.9 eV a molecule (47% to 57% of the mean size). Their spread doesn't show this error, and how it's shared among the steps is unknown."], "members": [{"member": "Co(0001)", "rev-vdW-DF2": 0.2, "r²SCAN+rVV10": 0.2, "optB88-vdW": 0.16, "RPBE": 0.03}, {"member": "CoAl(110)", "note": "Co(Cp)* has a moment, but r²SCAN+rVV10 would make the whole slab a magnet. So that method ran without spin, and its energy includes rev-vdW-DF2's change with spin, of -0.06 eV. Co(Cp)* has a moment in RPBE that differs from rev-vdW-DF2's by over 2 μB, so that energy may include the slab's own magnetism.", "rev-vdW-DF2": -0.31, "r²SCAN+rVV10": -0.21, "optB88-vdW": -0.36, "RPBE": -0.76}, {"member": "CoSi(100)", "rev-vdW-DF2": -0.64, "r²SCAN+rVV10": -0.68, "optB88-vdW": -0.66, "RPBE": -0.76}, {"member": "CoSi₂(110)", "rev-vdW-DF2": -0.5, "r²SCAN+rVV10": -0.5, "optB88-vdW": -0.33, "RPBE": -0.25}, {"member": "CoSi₂(111)", "rev-vdW-DF2": -0.93, "r²SCAN+rVV10": -1.2, "optB88-vdW": -0.86, "RPBE": -1.17}], "agreement": {"margin": 0.05, "all methods but RPBE": {"on_each_member's_sign": {"agree": 5, "disagree": 0}, "on_each_pair's_order": {"agree": 9, "disagree": 0, "too_close_to_tell": 1}}, "all methods": {"on_each_member's_sign": {"agree": 4, "disagree": 0, "too_close_to_tell": 1}, "on_each_pair's_order": {"agree": 8, "disagree": 1, "too_close_to_tell": 1}}, "r²SCAN+rVV10 against rev-vdW-DF2": {"on_each_member's_sign": {"agree": 5, "disagree": 0}, "on_each_pair's_order": {"agree": 10, "disagree": 0}, "mean_difference": -0.042, "mean_absolute_difference_as_percent_of_the_mean_size": 15.9, "mean_absolute_difference_in_changes_between_members_as_percent_of_their_mean_size": 30.1}, "optB88-vdW against rev-vdW-DF2": {"on_each_member's_sign": {"agree": 5, "disagree": 0}, "on_each_pair's_order": {"agree": 9, "disagree": 0, "too_close_to_tell": 1}, "mean_difference": 0.026, "mean_absolute_difference_as_percent_of_the_mean_size": 13.6, "mean_absolute_difference_in_changes_between_members_as_percent_of_their_mean_size": 21.2}, "RPBE against rev-vdW-DF2": {"on_each_member's_sign": {"agree": 4, "disagree": 0, "too_close_to_tell": 1}, "on_each_pair's_order": {"agree": 8, "disagree": 1, "too_close_to_tell": 1}, "mean_difference": -0.146, "mean_absolute_difference_as_percent_of_the_mean_size": 47.7, "mean_absolute_difference_in_changes_between_members_as_percent_of_their_mean_size": 58.7}}}, {"quantity": "the barrier, as the rise from the reactants to the highest of them, the top and the products, in eV", "methods_and_checks": ["Plane-wave PAW DFT. rev-vdW-DF2 made the structures and vibrations, from starts that learned potentials proposed, and r²SCAN+rVV10, optB88-vdW and RPBE are single points on those structures. optB88-vdW is close kin to rev-vdW-DF2, so their agreement shows little, and RPBE has no dispersion, so it binds large fragments too weakly. A star marks what is adsorbed. Each fragment is alone in its cell on a clean face, where a film that grows is crowded and rough. Energies are electronic, with no zero-point energy unless they say so. Against 15 barriers of small molecules on Ru, Rh, Ir and NiAl, derived from measurements (three are those of functionals that match molecular beams, one of them RPBE), the mean absolute error was 0.41 eV (46% of the mean size) in rev-vdW-DF2, 0.50 (55%) in r²SCAN+rVV10, 0.35 (39%) in optB88-vdW and 0.16 (18%) in RPBE. On average rev-vdW-DF2 put the 7 from the gas 0.56 eV (77%) too low, the 5 splittings on the surface 0.29 eV (31%) too low and the 3 recombinations 0.28 eV (22%) too high. In rev-vdW-DF2, 29 differences between them of over 0.2 eV (0.87 on average) were 58% off, and 86% had the right sign. So rev-vdW-DF2 missed our pass mark (0.2 eV and 25%, with differences under 50% off and 85% right in sign). RPBE met it. Trends between faces are barely tested. No measured case had a halogen, a precursor or a large ligand, or was on Mo or a silicide. In all 26 whole reactions that were checked against tabulated enthalpies (of metal halides, carbonyls and RuO₄), all four methods put the way from the gaseous precursor to the film too far uphill, by a mean 1.6 to 1.9 eV a molecule (47% to 57% of the mean size). Their spread doesn't show this error, and how it's shared among the steps is unknown."], "members": [{"member": "Co(0001)", "rev-vdW-DF2": 0.35, "r²SCAN+rVV10": 0.41, "optB88-vdW": 0.29, "RPBE": 0.27}, {"member": "CoAl(110)", "note": "Co(Cp)* has a moment, but r²SCAN+rVV10 would make the whole slab a magnet. So that method ran without spin, and its energy includes rev-vdW-DF2's change with spin, of -0.06 eV. Co(Cp)* has a moment in RPBE that differs from rev-vdW-DF2's by over 2 μB, so that energy may include the slab's own magnetism. The top has a moment, but r²SCAN+rVV10 would make the whole slab a magnet. So that method ran without spin, and its energy includes rev-vdW-DF2's change with spin, of -0.01 eV.", "rev-vdW-DF2": 0.22, "r²SCAN+rVV10": 0.28, "optB88-vdW": 0.17, "RPBE": 0.0}, {"member": "CoSi(100)", "rev-vdW-DF2": 0.2, "r²SCAN+rVV10": 0.31, "optB88-vdW": 0.2, "RPBE": 0.36}, {"member": "CoSi₂(110)", "rev-vdW-DF2": 0.61, "r²SCAN+rVV10": 0.77, "optB88-vdW": 0.54, "RPBE": 0.61}, {"member": "CoSi₂(111)", "rev-vdW-DF2": 0.52, "r²SCAN+rVV10": 0.49, "optB88-vdW": 0.5, "RPBE": 0.4}], "agreement": {"margin": 0.05, "all methods but RPBE": {"on_each_member's_sign": {"agree": 5, "disagree": 0}, "on_each_pair's_order": {"agree": 8, "disagree": 0, "too_close_to_tell": 2}}, "all methods": {"on_each_member's_sign": {"agree": 4, "disagree": 0, "too_close_to_tell": 1}, "on_each_pair's_order": {"agree": 6, "disagree": 1, "too_close_to_tell": 3}}, "r²SCAN+rVV10 against rev-vdW-DF2": {"on_each_member's_sign": {"agree": 5, "disagree": 0}, "on_each_pair's_order": {"agree": 9, "disagree": 0, "too_close_to_tell": 1}, "mean_difference": 0.072, "mean_absolute_difference_as_percent_of_the_mean_size": 22.1, "mean_absolute_difference_in_changes_between_members_as_percent_of_their_mean_size": 38.4}, "optB88-vdW against rev-vdW-DF2": {"on_each_member's_sign": {"agree": 5, "disagree": 0}, "on_each_pair's_order": {"agree": 8, "disagree": 0, "too_close_to_tell": 2}, "mean_difference": -0.04, "mean_absolute_difference_as_percent_of_the_mean_size": 10.5, "mean_absolute_difference_in_changes_between_members_as_percent_of_their_mean_size": 16.1}, "RPBE against rev-vdW-DF2": {"on_each_member's_sign": {"agree": 4, "disagree": 0, "too_close_to_tell": 1}, "on_each_pair's_order": {"agree": 7, "disagree": 1, "too_close_to_tell": 2}, "mean_difference": -0.052, "mean_absolute_difference_as_percent_of_the_mean_size": 30.5, "mean_absolute_difference_in_changes_between_members_as_percent_of_their_mean_size": 78.6}}}]}